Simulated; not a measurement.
{"formula": "Ti4Co3Ni", "space_group": "R-3m", "property": "electric field gradients and quadrupole couplings", "method": {"name": "r²SCAN", "program": "our DFT code", "known_error": "In our tests on 74 crystals, none a known magnet or with a U, 83 quadrupole couplings lay typically 10% from the measured ones, but small ones can be far off, and in four salts with nearly degenerate d orbitals Fe's Mössbauer splittings were mostly 1.6 to 3 times too large."}, "notes": ["The gradients are for atoms at rest. Vzz is the tensor's principal value of largest size. A coupling is the size of eQVzz/h, for the isotope's tabulated quadrupole moment Q (Stone, IAEA, INDC(NDS)-0833, 2021). A site's number counts its element's sites in the structure's order.", "The gradient at Ni is less sure than the known error says. In our repeats of gradients over 0.3 × 10²¹ V/m² that passed our other checks, our DFT code's and VASP's sizes differed by over a quarter at 17 of 48 sites of Ni and 12 of 44 of Ir, against 4% of all others.", "The gradients are those of the magnetic state, whose order, uneven filling of the orbitals or slight distortion can give a site a gradient or an asymmetry that the structure's symmetry forbids. Where it makes a site's atoms differ, the largest is given. An NQR line leaves out the hyperfine field of that order, which would split it.", "The remaining notes are on the crystal's structure and ground state.", "r²SCAN puts the magnetic metals Cr, Fe and Co too low in energy beside many of their compounds, so one that has been made can seem unstable, most of all where that element is among its competing phases.", "r²SCAN can give a metal moments that are too large, or that the real one lacks, and can choose the wrong order."], "caution": "Some of these results are doubtful; see the notes after them.", "structure": {"cell": {"a": 4.233, "c": 20.719}, "sites": [["Ti", "6c", 0, 0, 0.1247], ["Ti", "6c", 0, 0, 0.375], ["Co", "3a", 0, 0, 0], ["Co", "6c", 0, 0, 0.2494], ["Ni", "3b", 0, 0, 0.5]], "relaxed_in": "r²SCAN", "starting_structure": "a calculated one from the Alexandria database"}, "values": {"sites": {"Ti1": {"Vzz_1e21_V_per_m2": 0.24, "asymmetry": 0.0, "isotope": "49Ti", "quadrupole_coupling_size_MHz": 1.45, "highest_NQR_line_MHz": 0.311}, "Ti2": {"Vzz_1e21_V_per_m2": -0.28, "asymmetry": 0.0, "isotope": "49Ti", "quadrupole_coupling_size_MHz": 1.7, "highest_NQR_line_MHz": 0.365}, "Co1": {"Vzz_1e21_V_per_m2": 0.31, "asymmetry": 0.0, "Vzz_axis": "along c (towards a neighbouring Ti)", "isotope": "59Co", "quadrupole_coupling_size_MHz": 3.13, "highest_NQR_line_MHz": 0.67}, "Co2": {"Vzz_1e21_V_per_m2": -0.39, "asymmetry": 0.0, "Vzz_axis": "along c (towards a neighbouring Ti)", "isotope": "59Co", "quadrupole_coupling_size_MHz": 3.96, "highest_NQR_line_MHz": 0.848}, "Ni": {"Vzz_1e21_V_per_m2": 0.08, "asymmetry": 0.0, "isotope": "61Ni", "quadrupole_coupling_size_MHz": 0.296, "highest_NQR_line_MHz": 0.148}}}, "ground_state": {"method": "r²SCAN", "program": "our DFT code", "energy_above_hull_meV_per_atom": 25, "magnetic_order": "ferrimagnetic"}, "notes_on_the_results": {"notes": ["By Löwdin's projections, Co1's d orbitals hold 7.79 electrons, and dxy + dx²−y² − (dxz + dyz)/2 − dz² is 0.00, with z along the axis of Vzz; Co2's d orbitals hold 7.78 electrons, and dxy + dx²−y² − (dxz + dyz)/2 − dz² is 0.00, with z along the axis of Vzz. These counts move charge from anions to cations, so they compare only between sites with like neighbours, and to about 0.03 electron. A positive imbalance makes Vzz more positive, but uneven p orbitals, which aren't counted, often outweigh it.", "At Ti1, Ti2 and Ni, a coarser mesh of k-points may change the gradient by up to a quarter, or by 0.04 × 10²¹ V/m² where it is small."]}, "run_times": {"this_property": ["Our DFT code, r²SCAN single point with electric field gradients, 2 runs (8 atoms, spin-polarised): 43 s (1,728 k-points) and 1.7 min (4,000 k-points) on 16 vCPUs (AMD EPYC).", "Our DFT code, r²SCAN single point (8 atoms, 864 k-points, spin-polarised): 2.1 min on 4 vCPUs (AMD EPYC).", "Together these used 47 vCPU-minutes."]}}